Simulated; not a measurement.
{"material": "amorphous Si₆₂C₃₈ at 2.555 g/cm³", "nominal_atomic_percent": {"C": 38.0, "Si": 62.0}, "how_its_cells_were_made": "Learned potentials (NEPs) cooled 6 melts of about 100 atoms (starting temperature 3300 to 3700 K) at 30 to 120 K/ps, at the stated density. Of several coolings of each, the amorphous one of lowest energy was annealed by the learned potential PET-MAD. The amorphous ones were 5 from the NEP fitted to PBEsol. VASP, in r²SCAN+rVV10 without spin, then relaxed each glass's atoms at 0 K. Springs hindered gas molecules from forming while it was hot. The density is an input. So fast a quench leaves far more dangling bonds than a real film has, and the composition may really crystallise or unmix.", "remarks": ["Some of these results are doubtful; see the notes after them."], "cell": "Number 4 of 5. One cell's values scatter about the glass's.", "atoms_in_the_cell": {"C": 38, "Si": 62}, "structure": {"method": "A learned potential's quench, last relaxed in r²SCAN+rVV10 by our DFT code.", "cubic_cell_side_angstrom": 11.262, "positions_angstrom": {"C": [[4.99, 5.21, 9.95], [2.27, 7.79, 2.83], [5.08, 5.64, 7.02], [2.3, 6.04, 8.69], [7.95, 1.68, 0.39], [10.28, 11.1, 10.28], [0.61, 7.9, 6.7], [3.1, 3.24, 7.96], [1.12, 10.93, 3.15], [3.47, 7.86, 10.94], [9.23, 7.41, 11.12], [0.9, 10.45, 7.92], [1.11, 1.54, 5.81], [6.87, 10.0, 0.82], [0.7, 8.47, 9.71], [3.63, 7.05, 5.2], [9.03, 9.2, 7.99], [0.66, 4.57, 6.46], [0.29, 2.26, 8.66], [6.17, 5.99, 3.95], [3.62, 8.65, 8.0], [6.42, 6.93, 0.81], [2.18, 10.98, 11.02], [6.3, 8.33, 9.61], [7.82, 6.21, 8.45], [2.98, 10.07, 5.4], [10.81, 5.39, 8.94], [6.87, 0.05, 9.28], [4.01, 5.64, 1.7], [8.1, 4.59, 10.66], [9.52, 0.66, 7.39], [3.88, 1.27, 4.42], [6.4, 8.21, 6.48], [1.01, 6.12, 0.43], [5.07, 8.73, 3.02], [9.39, 11.19, 2.3], [10.97, 8.81, 1.46], [10.1, 10.02, 5.09]], "Si": [[3.64, 3.23, 4.57], [5.43, 6.89, 2.44], [10.74, 3.8, 7.8], [2.04, 3.21, 6.32], [10.98, 8.87, 8.06], [9.11, 1.65, 1.68], [10.43, 1.8, 10.1], [7.64, 4.84, 3.37], [4.72, 5.44, 5.11], [4.86, 1.87, 0.72], [7.17, 5.13, 0.97], [9.17, 5.92, 9.79], [10.81, 2.22, 4.83], [7.37, 8.34, 11.23], [5.04, 9.99, 1.62], [1.87, 2.94, 9.42], [3.55, 8.56, 4.09], [0.86, 8.98, 2.96], [10.48, 10.58, 0.87], [6.75, 0.4, 11.18], [6.53, 1.83, 8.57], [6.77, 5.08, 9.46], [2.15, 0.34, 4.61], [9.2, 2.38, 6.65], [2.88, 4.58, 2.8], [3.14, 1.26, 10.44], [0.81, 10.36, 9.79], [2.69, 6.91, 1.14], [2.13, 6.36, 4.16], [4.15, 1.62, 8.2], [4.98, 0.76, 2.9], [8.22, 2.77, 10.23], [0.82, 6.14, 7.5], [4.97, 4.4, 0.51], [5.18, 7.07, 10.57], [11.15, 7.7, 11.23], [4.37, 0.14, 6.03], [11.0, 8.45, 5.02], [8.94, 10.4, 6.43], [0.77, 4.65, 1.7], [8.86, 10.89, 8.93], [3.68, 9.77, 11.07], [6.35, 10.01, 3.77], [10.54, 0.0, 3.8], [6.98, 5.24, 6.96], [0.21, 0.83, 7.37], [4.6, 7.49, 6.8], [8.06, 9.89, 2.3], [11.25, 2.49, 1.01], [6.52, 10.1, 6.03], [5.25, 9.84, 9.24], [2.16, 9.34, 6.95], [2.53, 7.76, 9.32], [7.0, 2.92, 6.39], [3.88, 4.97, 8.34], [7.28, 6.88, 5.24], [0.12, 4.98, 4.62], [7.45, 8.01, 8.12], [9.36, 7.84, 1.87], [1.18, 0.37, 1.37], [9.45, 6.59, 4.11], [1.15, 5.2, 9.99]]}}, "density": {"method": "It's an input.", "g_per_cm3": 2.55}, "pressure": {"method": "The static pressure at that density, in r²SCAN+rVV10 by our DFT code.", "known_error": "It was within 1.5 GPa of VASP's in 19 films. It depends on the quench, and isn't a prediction of a deposited film's stress.", "gpa": -8.8}, "thermal_conductivity": {"method": "Calculated by the harmonic theory of Allen and Feldman, in r²SCAN+rVV10 without spin, by our plane-wave PAW DFT code. That relaxed the cell's atoms again at its volume, to 0.003 eV/Å, and found its force constants by perturbation theory, at 500 eV and the k-point (¼, ¼, ¼). They were interpolated to 4×4×4 wavevectors. The long-ranged forces of the Born charges are left out in this cell, where the filled and empty levels at that k-point, which may be a defect's, lie within 0.5 eV, and the levels there are smeared by 0.05 eV. A mode's diffusivity sums its couplings to the others by the heat flux, and we gave that sum's delta function a Gaussian's standard deviation of 1.4 meV, which is four spacings of the lower half of the modes. The modes have Bose–Einstein statistics, and the structure is frozen at every temperature. Anharmonicity, the long free paths of sound waves, any electrons' heat and a film's interfaces are left out.", "known_error": "It failed its check, and can read far too low. For 17 films of silicon nitride, silicon and carbon at room temperature, it gave a median 0.7 of the measured value, and 0.4 to 1.0 for eight in ten. It told them apart no better than one constant does. Hydrogenated silicon came out at a third of the measured value, and a bulk diamond-like carbon at under a tenth. Three carbon films read 0.8 to 1.5 at room temperature, and 0.4 to 0.9 at 100 K.", "cautions": ["Some of these results are doubtful; see the notes after them."], "at_300_k_w_per_m_k": 0.893, "along_x_y_and_z_at_300_k_w_per_m_k": [0.845, 0.844, 0.99], "by_temperature_w_per_m_k": {"100 K": 0.41, "150 K": 0.615, "200 K": 0.749, "250 K": 0.836, "300 K": 0.893, "400 K": 0.961, "500 K": 0.996, "600 K": 1.02}, "notes_on_the_results": {"cautions": ["In this cell, halving or doubling the Gaussian changes the value at 100 K by 16%."]}}, "notes_on_the_results": {"remarks": ["1 of the 6 melts ended with crystallites or stacked layers, and is left out."]}, "run_times": ["r²SCAN+rVV10 relaxation, perturbation theory and Allen–Feldman sums in our DFT code (100 atoms): 559 s on 16 vCPUs (AMD EPYC)."]}